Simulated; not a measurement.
{"material": "Bi(0001) on Sc₂Si₂O₇(110) (thortveitite structure)", "family": "metal films on oxides and halides", "design": {"metal": "Bi(0001)", "substrate": "Sc2Si2O7(110)"}, "interface": "Bi(0001) on Sc₂Si₂O₇(110) (thortveitite structure)", "metal_structure": "α-arsenic", "model": "A clean film on a clean face, at 0 K. It is strained to a common cell with at least six of its atoms to a layer, and never to a smaller one or a multiple of that, even where the two lattices match, so it usually meets the face at many different sites. The work of adhesion is the work to part them, or twice the metal's surface energy if that is less. The contact angle follows from it by the Young–Dupré equation.", "method": "r²SCAN+rVV10 with PAW at 450 eV, in the DFT code. The learned potential PET-MAD searched for the face's reconstruction and the film's placing, and DFT relaxed the lowest that it found, with the ceramic's lower half held and the film's outer layers rigid. There is no dipole correction. Each material's crystal and surface energy, and an insulator's band edges, were calculated once beforehand, and aren't among this design's timed runs.", "check_against_measurements": {"summary": "The work of adhesion was compared with published wetting, mostly read at second hand (Harding 1970, Ogino 1973, Li 1992, Gladkikh 2015, and others). Nearly all is of liquid drops, whose works were divided by 0.78, the median ratio of the liquids' measured tensions to the calculated surface energies. On 46 pairs, changes were 0.73 J/m² off, against 0.84 for predicting none, but changes of substrate alone were no better than predicting none, and Fe, Co and Ni on silica came out about 1 J/m² too low. So the least change is supported only for a change of metal. A single contact angle, fitted to all pairs, does better, at 0.60. Pairs that reacted in the laboratory were left out, though some are allowed here, such as Ti on MgO. The angle was not scored, and the height and the barrier are unchecked. Three pairs that were found later, on Y₂O₃ and BaTiO₃, were missed by 0.4 to 0.6 J/m², and leave those figures nearly as they are. Only 16 of the listed crystals were compared, so the rest are unchecked, as are films of Sb, Bi and compounds.", "properties": {"work of adhesion": {"bar": "missed, with an error in a change of 0.73 J/m² where at most 0.45 was allowed, and 73% of signs right where 80% were needed", "least_change_taken_as_resolved": "0.8 J/m²"}}, "failed": {"a work of adhesion's change between two substrates": "an error in a change of 0.68 J/m², against a bar of 0.45 and 0.60 for predicting no change"}}, "warnings": ["There is no spin–orbit coupling, which weakens the bonds of metallic bismuth, and lowers the conduction edge of a compound of lead or bismuth."], "work_of_adhesion_J_per_m2": 0.27, "work_to_part_J_per_m2": 0.27, "work_to_part_before_sides_relax_J_per_m2": 0.28, "work_to_part_by_PET_MAD_J_per_m2": 0.12, "given_back_as_sides_relax_J_per_m2": {"film": 0.01, "ceramic": 0.01}, "contact_angle_degrees": 98, "metal_surface_energy_J_per_m2": 0.31, "ceramic_surface_energy_mean_of_both_faces_J_per_m2": 1.24, "first_layer_above_highest_ceramic_atom_angstrom": 2.92, "first_layer_to_nearest_ceramic_atom": {"Bi–O": {"least_angstrom": 3.16, "mean_angstrom": 3.39, "film_atoms": 7, "film_atoms_near_the_least": 5, "near_means_within_angstrom": 0.35}, "Bi–Sc": {"least_angstrom": 3.56, "mean_angstrom": 4.08, "film_atoms": 7, "film_atoms_near_the_least": 3, "near_means_within_angstrom": 0.35}, "Bi–Si": {"least_angstrom": 4.12, "mean_angstrom": 4.37, "film_atoms": 7, "film_atoms_near_the_least": 5, "near_means_within_angstrom": 0.35}}, "in_the_top_angstrom_of_a_cell_of_the_bare_face": "2 O, 1 Sc and 1 Si", "area_angstrom2": 123.8, "film_principal_strains": [0.0417, -0.0409], "angle_as_laid_between_film_shortest_in_plane_bond_and_face_shortest_repeat_degrees": 0.0, "k_mesh": [5, 1, 1], "electron_barrier_with_HSE06_edges_eV": 2.15, "ceramic_HSE06_gap_on_its_mesh_eV": 6.42, "barrier_range_over_the_middle_atoms_eV": 0.25, "barrier_definition": "The bulk's HSE06 conduction edge, lined up on the electrostatic potential at the slab's middle atoms, less the slab's r²SCAN+rVV10 Fermi level. The range is the span of those atoms' line-ups. That span is between single sites of a thin, relaxed slab, and isn't the mean's error. In 173 test designs the innermost atoms alone moved the mean by at most about 0.25 eV.", "bulk_HSE06_and_r2SCAN_edges_seconds_on_16_CPUs": 15, "crystals": ["Sc₂Si₂O₇ is indexed in C2/m, with a = 6.503 Å, b = 8.477 Å, c = 4.677 Å, β = 102.8°, as DFT relaxed it. It started from the Crystallography Open Database's entry 1528085, which PET-MAD relaxed first.", "Bi is indexed in R-3m, with a = 4.521 Å, c = 12.034 Å, as DFT relaxed it. It started from the Crystallography Open Database's entry 9009658, which PET-MAD relaxed first."], "structure_relaxed_by_PET_MAD": {"cell_angstrom": [[4.677, 0.0, 0.0], [1.086, 26.467, 0.0], [0.0, 0.0, 33.077]], "elements": ["O", "O", "O", "O", "O", "O", "O", "O", "O", "O", "Sc", "Sc", "Sc", "Sc", "Sc", "Si", "Si", "Si", "Si", "Si", "O", "O", "O", "O", "O", "O", "O", "O", "O", "O", "O", "O", "O", "O", "O", "Si", "Si", "Si", "Si", "Si", "Sc", "Sc", "Sc", "Sc", "Sc", "O", "O", "O", "O", "O", "O", "O", "O", "O", "O", "O", "O", "O", "O", "O", "O", "O", "O", "O", "O", "Sc", "Sc", "Sc", "Sc", "Sc", "Si", "Si", "Si", "Si", "Si", "O", "O", "O", "O", "O", "O", "O", "O", "O", "O", "O", "O", "O", "O", "O", "Si", "Si", "Si", "Si", "Si", "Sc", "Sc", "Sc", "Sc", "Sc", "O", "O", "O", "O", "O", "O", "O", "O", "O", "O", "Bi", "Bi", "Bi", "Bi", "Bi", "Bi", "Bi", "Bi", "Bi", "Bi", "Bi", "Bi", "Bi", "Bi", "Bi", "Bi", "Bi", "Bi", "Bi", "Bi", "Bi", "Bi", "Bi", "Bi", "Bi", "Bi", "Bi", "Bi", "Bi", "Bi", "Bi", "Bi", "Bi", "Bi", "Bi", "Bi", "Bi", "Bi", "Bi", "Bi", "Bi", "Bi"], "positions_angstrom": [[1.782, 2.841, 5.71], [1.063, 8.134, 5.71], [5.022, 13.427, 5.71], [4.304, 18.721, 5.71], [3.586, 24.014, 5.71], [0.089, 0.569, 5.5], [4.047, 5.862, 5.5], [3.329, 11.156, 5.5], [2.611, 16.449, 5.5], [1.893, 21.742, 5.5], [2.635, 4.608, 6.15], [1.917, 9.902, 6.15], [1.199, 15.195, 6.15], [5.157, 20.488, 6.15], [4.439, 25.782, 6.15], [1.006, 1.584, 6.372], [0.288, 6.877, 6.372], [4.246, 12.171, 6.372], [3.528, 17.464, 6.372], [2.81, 22.758, 6.372], [2.092, 0.571, 7.137], [1.374, 5.864, 7.137], [0.656, 11.158, 7.137], [4.614, 16.451, 7.137], [3.896, 21.744, 7.137], [4.749, 2.179, 7.575], [4.031, 7.473, 7.575], [3.313, 12.766, 7.575], [2.595, 18.06, 7.575], [1.877, 23.353, 7.575], [3.24, 4.307, 8.031], [2.522, 9.6, 8.031], [1.804, 14.894, 8.031], [1.086, 20.187, 8.031], [5.044, 25.48, 8.031], [4.132, 3.122, 8.72], [3.414, 8.415, 8.72], [2.696, 13.709, 8.72], [1.977, 19.002, 8.72], [1.259, 24.296, 8.72], [2.526, 0.227, 9.165], [1.808, 5.521, 9.165], [1.09, 10.814, 9.165], [5.048, 16.108, 9.165], [4.33, 21.401, 9.165], [0.653, 3.803, 9.593], [4.612, 9.096, 9.593], [3.893, 14.39, 9.593], [3.175, 19.683, 9.593], [2.457, 24.976, 9.593], [3.183, 2.132, 9.595], [2.465, 7.425, 9.595], [1.747, 12.718, 9.595], [1.028, 18.012, 9.595], [4.987, 23.305, 9.595], [1.13, 0.983, 10.613], [0.408, 6.284, 10.605], [4.371, 11.568, 10.597], [3.648, 16.873, 10.591], [2.933, 22.161, 10.604], [2.894, 4.669, 10.77], [2.179, 9.963, 10.78], [1.456, 15.26, 10.77], [5.419, 20.553, 10.779], [4.706, 25.843, 10.781], [1.799, 2.891, 11.078], [1.077, 8.192, 11.092], [5.039, 13.474, 11.07], [4.322, 18.777, 11.086], [3.605, 24.069, 11.09], [4.162, 5.326, 11.542], [3.454, 10.613, 11.55], [2.727, 15.918, 11.533], [2.017, 21.202, 11.548], [1.3, 26.491, 11.562], [0.37, 4.128, 12.229], [4.336, 9.428, 12.256], [3.612, 14.724, 12.219], [2.901, 20.008, 12.241], [2.193, 25.304, 12.256], [4.354, 0.999, 12.73], [3.623, 6.29, 12.716], [2.929, 11.61, 12.704], [2.206, 16.9, 12.702], [1.501, 22.173, 12.727], [2.274, 2.562, 13.126], [1.548, 7.858, 13.137], [0.846, 13.157, 13.109], [4.805, 18.455, 13.138], [4.105, 23.735, 13.134], [3.372, 1.574, 13.902], [2.648, 6.865, 13.895], [1.945, 12.168, 13.878], [1.23, 17.457, 13.888], [5.202, 22.743, 13.906], [1.013, 3.834, 14.08], [4.978, 9.128, 14.132], [4.267, 14.427, 14.059], [3.537, 19.724, 14.104], [2.855, 24.999, 14.122], [4.266, 2.602, 14.8], [3.552, 7.865, 14.803], [2.843, 13.196, 14.774], [2.136, 18.449, 14.807], [1.432, 23.751, 14.809], [2.613, 0.309, 14.578], [1.884, 5.584, 14.553], [1.189, 10.901, 14.548], [5.149, 16.17, 14.534], [4.442, 21.466, 14.567], [6.832, 20.535, 17.619], [9.349, 16.734, 17.73], [8.266, 39.402, 17.8], [6.493, 28.035, 17.631], [8.945, 24.31, 17.587], [6.152, 35.642, 17.728], [8.689, 31.825, 17.646], [6.655, 23.106, 19.183], [9.211, 19.348, 19.241], [7.044, 15.543, 19.356], [6.394, 30.598, 19.245], [8.865, 26.842, 19.235], [5.971, 38.176, 19.38], [8.538, 34.368, 19.268], [8.866, 22.026, 21.953], [6.706, 18.245, 21.953], [4.547, 14.464, 21.953], [8.508, 29.588, 21.953], [6.348, 25.807, 21.953], [8.15, 37.15, 21.953], [5.99, 33.369, 21.953], [6.587, 20.766, 23.566], [9.104, 16.985, 23.566], [8.031, 39.671, 23.566], [6.229, 28.328, 23.566], [8.746, 24.547, 23.566], [5.871, 35.89, 23.566], [8.388, 32.109, 23.566], [6.468, 23.287, 25.964], [8.985, 19.506, 25.964], [6.826, 15.725, 25.964], [6.11, 30.849, 25.964], [8.627, 27.068, 25.964], [5.752, 38.411, 25.964], [8.269, 34.63, 25.964], [8.866, 22.026, 27.577], [6.706, 18.245, 27.577], [4.547, 14.464, 27.577], [8.508, 29.588, 27.577], [6.348, 25.807, 27.577], [8.15, 37.15, 27.577], [5.99, 33.369, 27.577]]}, "structure_relaxed_by_DFT": {"cell_angstrom": [[4.677, 0.0, 0.0], [1.086, 26.467, 0.0], [0.0, 0.0, 33.077]], "elements": ["O", "O", "O", "O", "O", "O", "O", "O", "O", "O", "Sc", "Sc", "Sc", "Sc", "Sc", "Si", "Si", "Si", "Si", "Si", "O", "O", "O", "O", "O", "O", "O", "O", "O", "O", "O", "O", "O", "O", "O", "Si", "Si", "Si", "Si", "Si", "Sc", "Sc", "Sc", "Sc", "Sc", "O", "O", "O", "O", "O", "O", "O", "O", "O", "O", "O", "O", "O", "O", "O", "O", "O", "O", "O", "O", "Sc", "Sc", "Sc", "Sc", "Sc", "Si", "Si", "Si", "Si", "Si", "O", "O", "O", "O", "O", "O", "O", "O", "O", "O", "O", "O", "O", "O", "O", "Si", "Si", "Si", "Si", "Si", "Sc", "Sc", "Sc", "Sc", "Sc", "O", "O", "O", "O", "O", "O", "O", "O", "O", "O", "Bi", "Bi", "Bi", "Bi", "Bi", "Bi", "Bi", "Bi", "Bi", "Bi", "Bi", "Bi", "Bi", "Bi", "Bi", "Bi", "Bi", "Bi", "Bi", "Bi", "Bi", "Bi", "Bi", "Bi", "Bi", "Bi", "Bi", "Bi", "Bi", "Bi", "Bi", "Bi", "Bi", "Bi", "Bi", "Bi", "Bi", "Bi", "Bi", "Bi", "Bi", "Bi"], "positions_angstrom": [[1.782, 2.841, 5.71], [1.063, 8.134, 5.71], [5.022, 13.427, 5.71], [4.304, 18.721, 5.71], [3.586, 24.014, 5.71], [0.089, 0.569, 5.5], [4.047, 5.862, 5.5], [3.329, 11.156, 5.5], [2.611, 16.449, 5.5], [1.893, 21.742, 5.5], [2.635, 4.608, 6.15], [1.917, 9.902, 6.15], [1.199, 15.195, 6.15], [5.157, 20.488, 6.15], [4.439, 25.782, 6.15], [1.006, 1.584, 6.372], [0.288, 6.877, 6.372], [4.246, 12.171, 6.372], [3.528, 17.464, 6.372], [2.81, 22.758, 6.372], [2.092, 0.571, 7.137], [1.374, 5.864, 7.137], [0.656, 11.158, 7.137], [4.614, 16.451, 7.137], [3.896, 21.744, 7.137], [4.749, 2.179, 7.575], [4.031, 7.473, 7.575], [3.313, 12.766, 7.575], [2.595, 18.06, 7.575], [1.877, 23.353, 7.575], [3.24, 4.307, 8.031], [2.522, 9.6, 8.031], [1.804, 14.894, 8.031], [1.086, 20.187, 8.031], [5.044, 25.48, 8.031], [4.132, 3.122, 8.72], [3.414, 8.415, 8.72], [2.696, 13.709, 8.72], [1.977, 19.002, 8.72], [1.259, 24.296, 8.72], [2.526, 0.227, 9.165], [1.808, 5.521, 9.165], [1.09, 10.814, 9.165], [5.048, 16.108, 9.165], [4.33, 21.401, 9.165], [0.653, 3.803, 9.593], [4.612, 9.096, 9.593], [3.893, 14.39, 9.593], [3.175, 19.683, 9.593], [2.457, 24.976, 9.593], [3.183, 2.132, 9.595], [2.465, 7.425, 9.595], [1.747, 12.718, 9.595], [1.028, 18.012, 9.595], [4.987, 23.305, 9.595], [1.13, 0.982, 10.591], [0.407, 6.285, 10.583], [4.37, 11.567, 10.569], [3.649, 16.874, 10.564], [2.936, 22.161, 10.582], [2.899, 4.664, 10.749], [2.184, 9.959, 10.76], [1.463, 15.254, 10.75], [5.426, 20.547, 10.763], [4.712, 25.838, 10.766], [1.79, 2.895, 11.092], [1.068, 8.198, 11.109], [5.032, 13.477, 11.082], [4.315, 18.781, 11.104], [3.597, 24.075, 11.109], [4.158, 5.334, 11.532], [3.453, 10.62, 11.536], [2.727, 15.927, 11.52], [2.017, 21.211, 11.541], [1.3, 26.498, 11.556], [0.371, 4.151, 12.228], [4.335, 9.449, 12.256], [3.619, 14.749, 12.219], [2.906, 20.032, 12.246], [2.198, 25.326, 12.261], [4.338, 1.043, 12.686], [3.599, 6.333, 12.666], [2.918, 11.658, 12.647], [2.189, 16.949, 12.644], [1.486, 22.22, 12.68], [2.247, 2.573, 13.101], [1.524, 7.875, 13.12], [0.832, 13.172, 13.088], [4.791, 18.47, 13.128], [4.09, 23.749, 13.122], [3.358, 1.596, 13.872], [2.634, 6.881, 13.865], [1.945, 12.186, 13.845], [1.231, 17.472, 13.861], [5.2, 22.762, 13.884], [1.003, 3.847, 14.1], [4.972, 9.142, 14.161], [4.267, 14.441, 14.076], [3.535, 19.74, 14.133], [2.859, 25.01, 14.154], [4.23, 2.637, 14.762], [3.528, 7.882, 14.769], [2.835, 13.212, 14.735], [2.132, 18.455, 14.778], [1.422, 23.769, 14.781], [2.612, 0.33, 14.543], [1.869, 5.606, 14.51], [1.198, 10.916, 14.5], [5.168, 16.178, 14.494], [4.453, 21.482, 14.538], [6.78, 20.578, 17.589], [9.248, 16.747, 17.765], [8.196, 39.48, 17.861], [6.493, 28.086, 17.692], [8.884, 24.37, 17.593], [6.124, 35.697, 17.722], [8.674, 31.857, 17.697], [6.589, 23.146, 19.182], [9.147, 19.403, 19.228], [6.94, 15.618, 19.435], [6.367, 30.656, 19.321], [8.844, 26.885, 19.297], [5.904, 38.22, 19.423], [8.505, 34.437, 19.277], [8.889, 21.999, 21.876], [6.73, 18.218, 21.876], [4.57, 14.437, 21.876], [8.531, 29.561, 21.876], [6.372, 25.78, 21.876], [8.173, 37.123, 21.876], [6.014, 33.342, 21.876], [6.61, 20.739, 23.488], [9.128, 16.958, 23.488], [8.054, 39.644, 23.488], [6.252, 28.301, 23.488], [8.77, 24.52, 23.488], [5.895, 35.863, 23.488], [8.412, 32.082, 23.488], [6.491, 23.26, 25.887], [9.008, 19.479, 25.887], [6.849, 15.698, 25.887], [6.133, 30.822, 25.887], [8.65, 27.041, 25.887], [5.775, 38.384, 25.887], [8.293, 34.603, 25.887], [8.889, 21.999, 27.5], [6.73, 18.218, 27.5], [4.57, 14.437, 27.5], [8.531, 29.561, 27.5], [6.372, 25.78, 27.5], [8.173, 37.123, 27.5], [6.014, 33.342, 27.5]]}, "run_times": ["search of a film's placings with PET-MAD (152 atoms): 116 s on 16 vCPUs (AMD EPYC).", "r²SCAN+rVV10 relaxation of a slab, 5 runs (42 to 152 atoms): 92 to 228 s each on 16 vCPUs (AMD EPYC, Intel Xeon).", "r²SCAN+rVV10 levels of a slab (152 atoms): 103 s on 16 vCPUs (Intel Xeon)."]}